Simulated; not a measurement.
{"formula": "Na2Au2P2S6", "space_group": "C2", "property": "electric field gradients and quadrupole couplings", "method": {"name": "r²SCAN", "program": "dft", "known_error": "These runs use's own PAW data, which differ from the ground state's."}, "notes": ["The gradients are for atoms at rest. Vzz is the tensor's principal value of largest size. A coupling is the size of eQVzz/h, for the isotope's tabulated quadrupole moment Q (Stone, IAEA, INDC(NDS)-0833, 2021). A site's number counts its element's sites in the structure's order.", "Spin–orbit coupling is left out, which can move the gradients at and beside Au. In our tests it moved some heavy elements' by next to nothing, and Bi's in Bi₂Se₃ by over half.", "The remaining notes are on the crystal's structure and ground state.", "The gap in r²SCAN is typically 20 to 30% too narrow, by our tests.", "With spin–orbit coupling a gap in r²SCAN is usually too narrow, so it needn't be nearer the real one than the gap without."], "caution": "Some of these results are doubtful; see the notes after them.", "values": {"sites": {"Na": {"Vzz_1e21_V_per_m2": 0.27, "asymmetry": 0.96, "isotope": "23Na", "quadrupole_coupling_size_MHz": 0.684, "highest_NQR_line_MHz": 0.391}, "Au1": {"Vzz_1e21_V_per_m2": -48.2, "asymmetry": 0.15, "Vzz_axis": "towards a neighbouring S", "isotope": "197Au", "quadrupole_coupling_size_MHz": 637, "highest_NQR_line_MHz": 320}, "Au2": {"Vzz_1e21_V_per_m2": -49.6, "asymmetry": 0.16, "Vzz_axis": "towards a neighbouring S", "isotope": "197Au", "quadrupole_coupling_size_MHz": 655, "highest_NQR_line_MHz": 329}, "P": {"Vzz_1e21_V_per_m2": -1.98, "asymmetry": 0.5}, "S1": {"Vzz_1e21_V_per_m2": 17.2, "asymmetry": 0.94, "isotope": "33S", "quadrupole_coupling_size_MHz": 28.9, "highest_NQR_line_MHz": 16.5}, "S2": {"Vzz_1e21_V_per_m2": 17.0, "asymmetry": 0.91, "isotope": "33S", "quadrupole_coupling_size_MHz": 28.5, "highest_NQR_line_MHz": 16.1}, "S3": {"Vzz_1e21_V_per_m2": 19.8, "asymmetry": 0.08, "isotope": "33S", "quadrupole_coupling_size_MHz": 33.3, "highest_NQR_line_MHz": 16.7}}}, "structure": {"cell": {"a": 12.328, "b": 6.536, "c": 7.884, "beta": 120.83}, "sites": [["Na", "4c", 0.2111, 0, 0.7415], ["Au", "2a", 0, 0.2126, 0], ["Au", "2a", 0, 0.7342, 0], ["P", "4c", 0.0257, 0.4979, 0.6598], ["S", "4c", 0.0222, 0.2027, 0.3097], ["S", "4c", 0.1001, 0.709, 0.3404], ["S", "4c", 0.208, 0.5635, 0.8307]], "relaxed_in": "r²SCAN", "starting_structure": "a guess, made by putting other elements into another crystal's structure, and relaxing or resizing it with learned potentials"}, "ground_state": {"method": "r²SCAN", "program": "dft", "energy_above_hull_meV_per_atom": 4, "magnetic_order": "none"}, "notes_on_the_results": {"notes": ["By Löwdin's projections in the DFT code, Au1's d orbitals hold 9.69 electrons, and dxy + dx²−y² − (dxz + dyz)/2 − dz² is +0.24, with z along the axis of Vzz; Au2's d orbitals hold 9.69 electrons, and dxy + dx²−y² − (dxz + dyz)/2 − dz² is +0.24, with z along the axis of Vzz. These counts move charge from anions to cations, so they compare only between sites with like neighbours, and to about 0.03 electron. A positive imbalance makes Vzz more positive, but uneven p orbitals, which aren't counted, often outweigh it.", "The gradient at Au1 and Au2 is less sure than the known error says. Those of linear gold(I) were 11 to 38% too small, and those of square-planar gold(III) up to 1.9 mm/s off, most of all where the measured one is near zero.", "Where the asymmetry is near 1, Vzz's sign and axis say little.", "The remaining notes are on the crystal's structure and ground state.", "The crystal's relaxation began in space group P1 with 12 atoms in the primitive cell, and ended within 0.03 Å of the higher symmetry of space group C2."]}, "run_times": {"this_property": ["r²SCAN single point with electric field gradients (12 atoms, 168 k-points): 94 s on 4 vCPUs (Intel Xeon).", "r²SCAN single point (12 atoms, 168 k-points): 30 s on 16 vCPUs (Intel Xeon).", "Together these used 14 vCPU-minutes."]}}